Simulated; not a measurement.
{"formula": "NaNdP4O12", "space_group": "P2_1/c", "property": "effective masses", "method": {"name": "r²SCAN without spin–orbit coupling or phonons, as the bare bands' conductivity masses, averaged over each edge's carriers at 300 K", "program": "Our DFT code and BoltzTraP2 26.3.1"}, "notes": ["A carrier's mass is the harmonic mean over directions.", "The distance to the next band is the least at one k-point, among the states within 0.1 eV of the edge.", "Real 4f levels, which are left out, can lie within the gap, and then take the place of a band edge.", "Values are capped at 50 mₑ. A heavier mass is only rough, and the interpolation's noise can make it far too light.", "Coordinates of k are in the reciprocal axes of the conventional cell.", "The remaining notes are on the crystal's structure and ground state.", "Nd is calculated as trivalent, with its 4f electrons held in the core, so their moment and levels are left out. Its PAW file is pslibrary's, regenerated with an added f projector that was set by agreement with VASP.", "The gap in r²SCAN is usually too narrow, but the 4f levels that are left out, above all Pr's and Tb's, can really lie inside a wide gap, and make the real one narrower still."], "caution": "Some of these results are doubtful; see the notes after them.", "structure": {"cell": {"a": 7.22, "b": 13.135, "c": 12.243, "beta": 125.62}, "sites": [["Na", "4e", 0.0645, 0.2215, 0.0652], ["Nd", "4e", 0.4619, 0.2176, 0.9763], ["P", "4e", 0.006, 0.6005, 0.2579], ["P", "4e", 0.1167, 0.6147, 0.7351], ["P", "4e", 0.3393, 0.6283, 0.1944], ["P", "4e", 0.4249, 0.0895, 0.6966], ["O", "4e", 0.0755, 0.5137, 0.7888], ["O", "4e", 0.0891, 0.1455, 0.8988], ["O", "4e", 0.0955, 0.6238, 0.1687], ["O", "4e", 0.19, 0.6071, 0.4051], ["O", "4e", 0.2001, 0.1651, 0.2928], ["O", "4e", 0.2144, 0.6895, 0.8466], ["O", "4e", 0.3033, 0.5801, 0.7116], ["O", "4e", 0.3182, 0.7108, 0.1041], ["O", "4e", 0.3406, 0.1609, 0.5821], ["O", "4e", 0.348, 0.5224, 0.1328], ["O", "4e", 0.3554, 0.1091, 0.7879], ["O", "4e", 0.4769, 0.1331, 0.159]], "relaxed_in": "r²SCAN", "starting_structure": "a measured one from the Crystallography Open Database"}, "values": {"electron_mass_mₑ": 0.68, "electron_masses_by_direction_mₑ": {"at 13° from the normal to the ab plane": 0.65, "across that direction": 0.7}, "electron_density_of_states_mass_mₑ": 0.65, "effective_density_of_conduction_states_at_300_K_per_cm3": 1.3e+19, "conduction_bottom_at": "Γ", "distance_to_the_next_conduction_band_eV": 0.3, "hole_mass_mₑ": 9.3, "hole_masses_by_direction_mₑ": {"at 2° from the normal to the ab plane": 4.6, "along b": 11, "at 2° from a": "over 50"}, "hole_density_of_states_mass_mₑ": 11, "effective_density_of_valence_states_at_300_K_per_cm3": 9e+20, "valence_top_at": "near k = (0.31, 0, −0.32)", "distance_to_the_next_valence_band_eV": 0.0}, "ground_state": {"method": "r²SCAN", "program": "our DFT code", "energy_above_hull_meV_per_atom": 0, "magnetic_order_without_4f_moments": "none"}, "notes_on_the_results": {"notes": ["The valence band comes within 0.02 eV of its top at Γ too.", "Holes, whose edge lies at a point near k = (0.31, 0, −0.32): 4.61 mₑ at 2° from the normal to the ab plane, 10.9 along b and 67 at 2° from a, with a harmonic mean of 9.28. Their band comes within 0.02 eV of that edge at Γ, where the gap counts as direct. Their density-of-states mass, with all bands and valleys, is 10.9 mₑ. At the edge's own wavevector, the next band lies 0.02 eV lower. Among the states within 0.1 eV of the edge, that vertical distance falls to zero."], "on_the_method": {"known_error": "We have no test on bands as narrow as its holes', whose masses depend strongly on the functional, and whose real carriers often hop as small polarons."}}, "run_times": {"this_property": ["Our DFT code, r²SCAN single point with band energies, 7 runs (72 atoms, 12 k-points): from 13 s (bands at 1 k-point) to 3.0 min (bands at 320 k-points) on 16 vCPUs (AMD EPYC), summing to 11 min.", "BoltzTraP2, band interpolation and Boltzmann transport (72 atoms, 19 bands, 368 irreducible k-points): 11 s on 4 vCPUs (AMD EPYC).", "Together these used 3.1 vCPU-hours."]}}